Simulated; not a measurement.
{"formula": "TiNb4", "space_group": "Fmmm", "property": "magnetic moments under pressure", "method": {"name": "r²SCAN, from cells of slightly less and more volume with the shape and atoms relaxed, at 0 K", "program": "dft", "known_error": "In our tests of r²SCAN on three strongly magnetic metals, the net moment's fall with pressure was within 12% of the measured one in two of them, but three times too small in YFe₂, and in 29 crystals whose d ln m/d ln V was 1 or more, another meta-GGA found no magnetic order in half, and typically differed by a factor of two in the rest."}, "notes": ["The remaining notes are on the crystal's structure and ground state.", "r²SCAN can give a metal moments that are too large, or that the real one lacks, and can choose the wrong order."], "caution": "The crystal's structure or ground state is in some doubt; see the notes after the results.", "structure": {"cell": {"a": 3.314, "b": 4.542, "c": 23.775}, "sites": [["Ti", "4a", 0, 0, 0], ["Nb", "8i", 0, 0, 0.1996], ["Nb", "8i", 0, 0, 0.401]], "relaxed_in": "r²SCAN", "starting_structure": "a calculated one, made by putting other elements into a structure from the Materials Project or the Crystallography Open Database and relaxing it with the learned potential PET-OMat"}, "values": {"log_moment_slope_with_log_volume": 4.21, "hydrostatic_bulk_modulus_GPa": 155}, "ground_state": {"method": "r²SCAN", "program": "dft", "energy_above_hull_meV_per_atom": 16, "magnetic_order": "antiferromagnetic"}, "notes_on_the_results": {"notes": ["With 2% less and more volume (steps of 0.02 in ln V), and the shape and atoms relaxed, in the same magnetic order, the pressure changes by +3.20 and −2.98 GPa, which is a bulk modulus of 155 GPa. Each 1% of volume changes a by 0.32%, b by 0.32% and c by 0.36%.", "The integral of the spin density's size, which is 0.19 μB per atom, changes by −8.73% when squeezed and by +8.13% when stretched, so d ln m/d ln V is 4.21.", "The remaining notes are on the crystal's structure and ground state.", "In its magnetic order, a distortion strains the crystal by up to 2.0%, which is averaged out in the structure that is given."]}, "run_times": {"this_property": ["r²SCAN relaxation in a fixed cell, 11 runs (10 atoms, 504 k-points, spin-polarised): from 40 s (2 steps) to 77 s (4 steps) on 16 vCPUs (AMD EPYC), summing to 9.7 min."]}}